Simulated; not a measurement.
{"formula": "Li3Nb4VO12", "space_group": "P1", "property": "magnetic ground state among collinear orders", "method": {"name": "r²SCAN+U (U = 1 eV on V)", "program": "dft", "known_error": "On oxides and halides with a U in our tests, it told rightly whether a magnet has a net moment or is an antiferromagnet in 158 of 184, missed measured ordered moments by 0.3 μB on average, and gave an order to 10 of 11 that really have none. Its competing phases and elements may have used any of our builds. Put on one zero, their energies agreed within 0.13 meV per atom in nine of ten, but about one magnetic run in fifty ended in another state."}, "notes": ["The moments are spins alone, and a site's is that within a sphere whose radius is about 0.4 of its atom's shortest bond.", "A label such as Nb1 counts that element's sites, in the structure's order.", "Moments that are too large can reverse the polarisation's sign, as they do in iron."], "caution": "Some of these results are doubtful; see the notes after them.", "structure": {"cell": {"a": 5.151, "b": 5.548, "c": 7.551, "alpha": 95.49, "beta": 90.03, "gamma": 90.2}, "sites": [["Li", "1a", 0, 0, 0], ["Li", "1a", 0.0036, 0.9986, 0.5051], ["Li", "1a", 0.4992, 0.5009, 0.506], ["Nb", "1a", 0.0044, 0.5623, 0.7111], ["Nb", "1a", 0.4977, 0.0694, 0.2238], ["Nb", "1a", 0.5077, 0.0615, 0.7165], ["Nb", "1a", 0.9969, 0.5783, 0.2183], ["V", "1a", 0.4976, 0.4627, 0.0207], ["O", "1a", 0.1314, 0.6007, 0.9572], ["O", "1a", 0.177, 0.9044, 0.2668], ["O", "1a", 0.1959, 0.2834, 0.6367], ["O", "1a", 0.3029, 0.7835, 0.6408], ["O", "1a", 0.3222, 0.407, 0.2674], ["O", "1a", 0.3666, 0.1041, 0.9588], ["O", "1a", 0.6289, 0.0967, 0.4617], ["O", "1a", 0.6771, 0.4142, 0.7706], ["O", "1a", 0.6858, 0.7757, 0.1356], ["O", "1a", 0.8056, 0.2784, 0.1355], ["O", "1a", 0.8197, 0.91, 0.7665], ["O", "1a", 0.8719, 0.5984, 0.4601]], "relaxed_in": "r²SCAN+U (U = 1 eV on V)", "starting_structure": "a calculated one from the Materials Project"}, "values": {"magnetic_order": "ferromagnetic", "kind_of_order_is_decided_in_this_method": true, "net_moment_μB_per_formula_unit": 2.01, "magnetisation_T": 0.11, "site_moments_μB": {"Nb1": -0.05, "Nb2": -0.11, "Nb3": -0.06, "Nb4": -0.13, "V": 2.01}, "spin_polarisation_at_fermi_level_percent": -85, "list_of_orders": [{"order": "parallel spins", "energy_meV_per_magnetic_atom": 0}, {"order": "spins opposed in half of the V–V pairs at 5.15 Å, none at 5.55 Å and none at 7.55 Å", "energy_meV_per_magnetic_atom": 13.8}, {"order": "spins opposed in all of the V–V pairs at 5.15 Å, all at 5.55 Å and none at 7.55 Å", "energy_meV_per_magnetic_atom": 14.4}, {"order": "spins opposed in none of the V–V pairs at 5.15 Å, none at 5.55 Å and all at 7.55 Å", "energy_meV_per_magnetic_atom": 17.7}]}, "ground_state": {"method": "r²SCAN+U", "program": "dft", "energy_above_hull_meV_per_atom": 30}, "notes_on_the_results": {"notes": ["By their coarse meshes of k-points, the list's energies can be several meV off.", "The polarisation is averaged over about 0.1 eV, and is negative since it favours the minority spin.", "This is the lowest state found from ten collinear starts. The list's distances and energies, per V, are from rougher runs with fewer k-points, on the structure relaxed from parallel spins. With the two compared states relaxed and with the full k-points, the best other state of short period (spins opposed in all of the pairs at 5.15 Å, all at 5.55 Å and none at 7.55 Å) lies 9.8 meV per V higher. An order that turns over less often, as with two layers up and two down, or unevenly, as with one spin in four, lies closer to parallel spins, at +8.6 meV per V with the full k-points, but isn't counted as the best other state. The list leaves out further states, from +21 up.", "The electrons with a U may settle in several states, and this is the lowest that a search found in this cell.", "The ground state's Fermi level lies about 0.5 eV above a gap of about 0.5 eV, with 1 electron between them for every 20 atoms. The majority spin has a gap of 0.90 eV, with the Fermi level within 0.05 eV of its upper edge.", "The crystal comes out as a metal with its U, which suits insulators: a U favours moments, and an order of charges or orbitals that would open a gap can be missed."]}}